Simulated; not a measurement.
{"formula": "SrAgGe2O6", "space_group": "C2/c", "property": "electric field gradients and quadrupole couplings", "method": {"name": "r²SCAN", "program": "dft", "known_error": "In our tests on 74 crystals, none a known magnet or with a U, 83 quadrupole couplings lay typically 10% from the measured ones, but small ones can be far off, and in four salts with nearly degenerate d orbitals Fe's Mössbauer splittings were mostly 1.6 to 3 times too large."}, "notes": ["The gradients are for atoms at rest. Vzz is the tensor's principal value of largest size. A coupling is the size of eQVzz/h, for the isotope's tabulated quadrupole moment Q (Stone, IAEA, INDC(NDS)-0833, 2021). A site's number counts its element's sites in the structure's order.", "The gradients are those of the magnetic state, whose order, uneven filling of the orbitals or slight distortion can give a site a gradient or an asymmetry that the structure's symmetry forbids. Where it makes a site's atoms differ, the largest is given. An NQR line leaves out the hyperfine field of that order, which would split it.", "The remaining notes are on the crystal's structure and ground state.", "r²SCAN can choose the wrong magnetic order, or give one to a crystal that really has none."], "caution": "The crystal's structure or ground state is in some doubt; see the notes after the results.", "structure": {"cell": {"a": 11.08, "b": 10.183, "c": 5.785, "beta": 110.58}, "sites": [["Ag", "4e", 0, 0.2261, 0.25], ["Sr", "4e", 0, 0.6108, 0.25], ["Ge", "8f", 0.2085, 0.0815, 0.6715], ["O", "8f", 0.1245, 0.2293, 0.6195], ["O", "8f", 0.1256, 0.4113, 0.1928], ["O", "8f", 0.1499, 0.0164, 0.3655]], "relaxed_in": "r²SCAN", "starting_structure": "a calculated one from the Alexandria database"}, "values": {"sites": {"Ag": {"Vzz_1e21_V_per_m2": 5.14, "asymmetry": 0.77}, "Sr": {"Vzz_1e21_V_per_m2": 3.23, "asymmetry": 0.19, "isotope": "87Sr", "quadrupole_coupling_size_MHz": 23.8, "highest_NQR_line_MHz": 3.95}, "Ge": {"Vzz_1e21_V_per_m2": -8.76, "asymmetry": 0.13, "isotope": "73Ge", "quadrupole_coupling_size_MHz": 41.5, "highest_NQR_line_MHz": 6.91}, "O1": {"Vzz_1e21_V_per_m2": -9.9, "asymmetry": 0.73, "Vzz_axis": "at 90° to its shortest bond (to Ge)", "isotope": "17O", "quadrupole_coupling_size_MHz": 6.13, "highest_NQR_line_MHz": 1.69}, "O2": {"Vzz_1e21_V_per_m2": 9.41, "asymmetry": 0.41, "Vzz_axis": "towards a neighbouring Ge", "isotope": "17O", "quadrupole_coupling_size_MHz": 5.83, "highest_NQR_line_MHz": 1.69}, "O3": {"Vzz_1e21_V_per_m2": 11.8, "asymmetry": 0.54, "Vzz_axis": "at 20° to its shortest bond (to Ge)", "isotope": "17O", "quadrupole_coupling_size_MHz": 7.31, "highest_NQR_line_MHz": 2.08}}}, "ground_state": {"method": "r²SCAN", "program": "dft", "energy_above_hull_meV_per_atom": 94, "magnetic_order": "antiferromagnetic"}, "notes_on_the_results": {"notes": ["By Löwdin's projections, O1's p orbital along the axis of Vzz holds 1.84 electrons, and the two across it 1.60 each on average; O2's p orbital along the axis of Vzz holds 1.53 electrons, and the two across it 1.76 each on average; O3's p orbital along the axis of Vzz holds 1.49 electrons, and the two across it 1.79 each on average. These counts move charge from anions to cations, so they compare only between sites with like neighbours, and to about 0.03 electron. In our tests such counts followed large changes of a gradient, but not always those of about 10%.", "The remaining notes are on the crystal's structure and ground state.", "Without a U, the gap in r²SCAN of a compound with moments on an open d shell can be several times too narrow."]}, "run_times": {"this_property": ["r²SCAN single point with electric field gradients (40 atoms, 72 k-points, spin-polarised): 94 s on 16 vCPUs (AMD EPYC).", "r²SCAN single point (40 atoms, 72 k-points, spin-polarised): 2.5 min on 16 vCPUs (AMD EPYC).", "Together these used 66 vCPU-minutes."]}}